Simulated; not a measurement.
{"formula": "Ca3ZnCoO6", "space_group": "C2/c", "property": "vacancy", "of": {"defect": "Zn vacancy", "charge": 0}, "method": {"name": "r²SCAN+U (U = 2.3 eV on Co) supercell, relaxed in a fixed cell", "program": "dft", "known_error": ""}, "notes": ["It is in an antiferromagnetic supercell of 88 atoms that repeats every 10.6 Å.", "In the compound the chemical potential of Zn is at most its element's, and wherever it is lower, the vacancy costs less by as much.", "Only the neutral defect was calculated, though in a crystal with a gap a charged one may cost less.", "The remaining notes are on the crystal's structure and ground state.", "The crystal's structure is within 0.1 Å of space group R-3c.", "In our tests on oxides, the gap in r²SCAN with a U missed measured ones by 0.5 eV on average, and was about as often too wide as too narrow.", "r²SCAN+U can choose the wrong magnetic order, or give one to a crystal that really has none.", "With a U, an order of the d orbitals can distort a crystal far more than it really does."], "caution": "Some of these results are doubtful; see the notes after them.", "structure": {"cell": {"a": 8.734, "b": 9.015, "c": 6.344, "beta": 92.37}, "sites": [["Ca", "4e", 0, 0.1152, 0.25], ["Ca", "8f", 0.1832, 0.4322, 0.3848], ["Zn", "4e", 0, 0.7474, 0.25], ["Co", "4c", 0.25, 0.25, 0], ["O", "8f", 0.0677, 0.3517, 0.0486], ["O", "8f", 0.1301, 0.0852, 0.9197], ["O", "8f", 0.2294, 0.3152, 0.7141]], "relaxed_in": "r²SCAN+U (U = 2.3 eV on Co)", "starting_structure": "a guess, made by putting other elements into another crystal's structure, and relaxing or resizing it with learned potentials"}, "values": {"formation_energy_with_its_atom_put_in_its_element_eV": 4.99, "element_as": "hcp Zn (space group P6_3/mmc)", "change_of_net_moment_muB": 0.0}, "ground_state": {"method": "r²SCAN+U", "program": "dft", "energy_above_hull_meV_per_atom": 3, "magnetic_order": "antiferromagnetic"}, "notes_on_the_results": {"notes": ["Those differ slightly, which adds to the error of any difference between the runs, and can by itself fail a check.", "Relaxing moves the nearest atoms: 6 O by 0.11 Å outwards on average.", "The crystal's gap in r²SCAN+U is 1.56 eV, and the vacancy leaves 4.0 empty states in it, about 0.9 eV above the valence band.", "If Zn's charge in the crystal is +2, as was assumed, its vacancy leaves two holes. A U can hold them on single atoms, so relaxations were started with them on chosen atoms, and with none chosen. In the lowest, they go mainly to 2 Co at 2.6 Å from the empty site. The moment within those atoms' spheres is 1.6 μB, against 1.0 in the crystal. Every start ended in that state. No start put a lone hole on a single anion. Other placements may be lower.", "A learned potential (PET-OMat) gave DFT its first guess, and found no other low minimum by pushing the atoms around this vacancy. Two further starting structures for DFT had a new bond between two of the vacancy's anions. Those gave no clearly lower form. Also relaxed: the same site from a starting structure with bonded anions, 0.68 eV higher (its largest move is O's 0.99 Å and its shortest new contact is O–O at 1.45 Å).", "The remaining notes are on the crystal's structure and ground state.", "The crystal's relaxation began in space group R-3c with 22 atoms in the primitive cell, and didn't keep that symmetry."]}, "run_times": {"this_property": ["The learned potential PET-OMat, relaxations of a supercell with a vacancy (87 atoms, 1 defect position): 59 s on 16 vCPUs (AMD EPYC).", "r²SCAN+U relaxation in a fixed cell, 8 runs (6 k-points, spin-polarised): from 85 s (88 atoms, 4 steps) to 8.5 min (87 atoms, 22 steps) on 16 vCPUs, summing to 34 min.", "r²SCAN+U relaxation in a fixed cell (87 atoms, 6 k-points, spin-polarised, 8 steps): 25 min on 16 vCPUs (AMD EPYC).", "r²SCAN+U relaxation in a fixed cell, 2 runs (87 atoms, 6 k-points, spin-polarised): 27 min (5 steps) and 1.7 h (12 steps) on 32 vCPUs.", "r²SCAN+U single point (22 atoms, 24 k-points, spin-polarised): 32 s on 4 vCPUs (Intel Xeon).", "r²SCAN+U single point, 2 runs (spin-polarised): 22 s (22 atoms, 108 k-points) and 2.3 min (87 atoms, 3×3×3 k-mesh) on 16 vCPUs (AMD EPYC).", "r²SCAN+U relaxation in a fixed cell, with its SCF unconverged, 2 runs (87 atoms, 6 k-points, spin-polarised): 6.4 to 7.4 min each on 16 vCPUs (AMD EPYC).", "Together these used 88 vCPU-hours.", "Its runs, timed or not, include those on the perfect crystal, but not any shared ones behind its element's energy."]}}